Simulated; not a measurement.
{"formula": "ZnGe2VO6", "space_group": "P2_1/c", "property": "refractive index and optical absorption", "method": {"name": "r²SCAN+U by independent particles, moved to HSE06's gap, without excitons, local fields, phonons or spin–orbit coupling", "program": "dft", "known_error": "We have no test on magnets, and in our tests on 54 other crystals with direct gaps over 1.2 eV, it missed the refractive index measured below the gap by 3% on average."}, "notes": ["HSE06 can hold up moments and open a false gap in a compound that is really a metal, as many with one d electron or a mixed valence are.", "The onsets share the error of HSE06's gap. In our tests on seven magnetic oxides of Ti or V, HSE06's gap was 0.9 to 2.2 eV wider than the measured one.", "The remaining notes are on the crystal's structure and ground state.", "In our tests on oxides, the gap in r²SCAN with a U missed measured ones by 0.5 eV on average, and was about as often too wide as too narrow.", "r²SCAN+U can choose the wrong magnetic order, or give one to a crystal that really has none."], "caution": "Some of these results are doubtful; see the notes after them.", "structure": {"cell": {"a": 9.745, "b": 9.194, "c": 5.402, "beta": 103.34}, "sites": [["Zn", "4e", 0.2425, 0.0048, 0.4563], ["Ge", "4e", 0.0599, 0.1625, 0.822], ["Ge", "4e", 0.4531, 0.1575, 0.2562], ["V", "4e", 0.247, 0.6605, 0.4653], ["O", "4e", 0.1122, 0.1834, 0.1611], ["O", "4e", 0.1249, 0.6614, 0.7506], ["O", "4e", 0.1415, 0.0122, 0.7308], ["O", "4e", 0.3635, 0.6606, 0.18], ["O", "4e", 0.371, 0.5097, 0.7126], ["O", "4e", 0.3829, 0.2147, 0.5165]], "relaxed_in": "r²SCAN+U (U = 1 eV on V)", "starting_structure": "a calculated one from the Materials Project"}, "values": {"refractive_index_at_long_wavelengths": 1.93, "electronic_permittivity": 3.72, "refractive_index_at_589_nm": 1.9, "refractive_index_at_589_nm_by_polarisation": {"along b": 1.88, "at 50° from a": 1.9, "at 37° from c": 1.91}, "birefringence_at_long_wavelengths": 0.064, "birefringence_at_589_nm": 0.031, "abbe_number": null, "onset_of_direct_absorption_at_1_per_μm_eV": 1.13, "onset_above_band_gap_eV": 0.09, "onset_of_direct_absorption_at_10_per_μm_eV": 5.18, "direct_absorption_at_589_nm_per_μm": 1.3, "efficiency_of_an_ideal_solar_cell_0.5_μm_thick_by_direct_absorption_percent": 24.5}, "ground_state": {"method": "r²SCAN+U", "program": "dft", "energy_above_hull_meV_per_atom": 76, "magnetic_order": "antiferromagnetic"}, "notes_on_the_results": {"notes": ["Every transition is moved up by 0.84 eV, which makes the least direct gap 1.04 eV, as in HSE06. That is also its band gap.", "The transition across r²SCAN+U's least direct gap, at Γ, is forbidden or nearly so: its Kane energy 2|p|²/m is under 0.01 eV. No transition at that point up to 3.0 eV higher has a mean Kane energy of 1 eV.", "Some polarisation reaches 1 per μm at 1.11 eV, and at 2.30 eV all of them do, a spread of 1.19 eV. The first polarisation lies along b and the last nearly perpendicular to the ab plane, 90° apart. In between, the strongest absorption falls back to 1.7 per μm, at 2.10 eV.", "Up to 8 eV, the mean ε₂, smoothed by 0.1 eV, has a peak of 0.53 at 1.3 eV.", "Light of 589 nm lies above the direct gap, so the index there is the real part of a complex one, which we haven't tested and which can change fast with the wavelength. The mean index rises by 0.0170 from 656 to 486 nm, for an Abbe number of 52.8, which doesn't count, since the crystal absorbs at or near those wavelengths.", "Sunlight (AM1.5G) offers 45.9 mA/cm² above the band gap of 1.04 eV, of which a film 500 nm thick on a mirror, with no reflection at its front, absorbs 35.7. With only the radiative loss of a perfect absorber with that gap, a film's efficiency would be 24.5%. That is as uncertain as the absorption near the edge.", "The shift exceeds the gap that it corrects, so the strength of the absorption near the edge is uncertain. Where that absorption is strong, the index is uncertain too, even at long wavelengths. In a magnet one shift for all transitions is crude, and those within an ion's own shell, which colour many such crystals, are missing.", "The remaining notes are on the crystal's structure and ground state.", "Another structure of this formula, one from the Materials Project in space group C2/c, lies 6 meV per atom below the crystal."]}, "run_times": {"this_property": ["HSE06 single point with band energies (40 atoms, 20 k-points, bands at 6 k-points, spin-polarised): 3.0 min on 32 vCPUs (Intel Xeon).", "r²SCAN+U single point with independent-particle optics (40 atoms, 84 k-points, 305 bands, k·p interpolation between the k-points, spin-polarised): 3.1 min on 16 vCPUs (AMD EPYC).", "r²SCAN+U single point with independent-particle optics (40 atoms, 84 k-points, 1 k-point for the optics, 65 empty bands, spin-polarised): 5.5 min on 16 vCPUs (Intel Xeon).", "Together these used 3.9 vCPU-hours."]}}